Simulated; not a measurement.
{"formula": "CaSiP2", "space_group": "P4_12_12", "property": "phonon spectrum", "method": {"name": "harmonic phonons by finite displacements in r²SCAN", "program": "The DFT code for the forces and phonopy 4.13 for the interpolation, with our own scripts for the force constants and sums", "known_error": "In our tests of r²SCAN on insulators without moments, the highest optical frequency at Γ, without any longitudinal shift, was typically 1.3% from the measured one (91 crystals) and the entropy at 298 K 1.2% (62), with nine in ten within about 6 and 4%, but one soft polar mode was 30% too low."}, "notes": ["The force constants are from frozen waves at 6 distinct wavevectors, on a superlattice that is at least 14 Å across.", "The LO–TO splitting is from Born charges and ε∞ found by perturbation theory with r²SCAN.", "The optical frequencies at Γ are without the shift of the longitudinal modes.", "The sums over the modes are given whether or not the crystal survives to each temperature, and leave out anharmonicity and thermal expansion.", "An instability between the calculated wavevectors could be missed, as could a weak one to a uniform strain.", "The Debye temperature is that of a Debye spectrum with the same mean frequency, and can lie far from the usual one, which rests on the sound waves.", "The dispersion's lines are in the reciprocal axes of the conventional cell, and run from Γ up to the wave that doubles the primitive cell. A point with * is interpolated, which is least sure for the lowest branches, and can make a real mode imaginary. At ζ = 0 the longitudinal modes have their shift for that direction. Only the lowest and the highest modes are listed, and … stands for the rest.", "The remaining notes are on the crystal's structure and ground state.", "The gap in r²SCAN is typically 20 to 30% too narrow, by our tests."], "structure": {"cell": {"a": 7.185, "c": 26.24}, "sites": [["Ca", "8b", 0.1229, 0.1544, 0.0689], ["Ca", "8b", 0.1286, 0.3444, 0.6858], ["Si", "8b", 0.1148, 0.627, 0.7943], ["Si", "8b", 0.1157, 0.124, 0.8], ["P", "4a", 0.3653, 0.3653, 0], ["P", "4a", 0.8831, 0.8831, 0], ["P", "8b", 0.0668, 0.8688, 0.8482], ["P", "8b", 0.072, 0.3821, 0.8474], ["P", "8b", 0.1132, 0.6324, 0.4917]], "relaxed_in": "r²SCAN", "starting_structure": "a calculated one from the Materials Project"}, "values": {"has_imaginary_modes": false, "highest_frequency_cm-1": 520, "optical_frequencies_at_gamma_cm-1": [40, 40, 53, 53, 74, 74, 83, 83, 95, 96, 96, 97, 100, 100, 100, 102, 104, 104, 110, 110, 110, 113, 113, 114, 114, 121, 122, 122, 122, 125, 125, 126, 131, 131, 132, 132, 133, 134, 134, 134, 140, 140, 140, 142, 142, 142, 144, 147, 148, 148, 150, 150, 151, 153, 153, 154, 154, 154, 157, 157, 162, 164, 165, 167, 167, 169, 172, 172, 173, 176, 176, 176, 177, 178, 181, 184, 184, 187, 188, 190, 191, 191, 192, 196, 197, 197, 201, 201, 202, 202, 204, 205, 206, 208, 209, 211, 213, 213, 214, 220, 220, 224, 226, 226, 232, 235, 239, 245, 245, 256, 256, 258, 266, 266, 267, 270, 270, 278, 278, 280, 280, 286, 299, 299, 306, 360, 361, 361, 361, 362, 363, 363, 364, 375, 375, 376, 376, 377, 379, 379, 381, 419, 420, 420, 421, 433, 434, 434, 436, 440, 441, 441, 441, 444, 444, 444, 445, 447, 449, 449, 451, 453, 454, 454, 454, 456, 457, 457, 458, 473, 473, 473, 474, 481, 481, 481, 481, 485, 487, 487, 487, 500, 513, 515, 515, 517, 518, 519, 519], "highest_longitudinal_frequency_at_gamma_cm-1": 520, "frequencies_at_zone_boundary_cm-1": {"Z": [23, 23, 23, 23, 43, 43, 65, 65, 66, 66, 96, 96, 97, 97, 100, 100, 102, 102, 104, 104, 107, 107, 112, 112, 114, 114, 115, 115, 122, 122, 123, 123, 123, 123, 128, 128, 132, 132, 133, 133, 133, 133, 136, 136, 140, 140, 142, 142, 143, 143, 144, 144, 149, 149, 151, 151, 153, 153, 153, 153, 155, 155, 160, 160, 166, 166, 166, 166, 170, 170, 173, 173, 176, 176, 177, 177, 184, 184, 186, 186, 188, 188, 192, 192, 194, 194, 195, 195, 198, 198, 202, 202, 204, 204, 204, 204, 212, 212, 214, 214, 214, 214, 219, 219, 222, 222, 232, 232, 237, 237, 255, 255, 256, 256, 261, 261, 267, 267, 271, 271, 279, 279, 279, 279, 292, 292, 304, 304, 360, 360, 361, 361, 362, 362, 364, 364, 376, 376, 376, 376, 378, 378, 380, 380, 419, 419, 420, 420, 433, 433, 436, 436, 441, 441, 442, 442, 444, 444, 445, 445, 448, 448, 450, 450, 453, 453, 454, 454, 457, 457, 458, 458, 473, 473, 474, 474, 481, 481, 481, 481, 487, 487, 487, 487, 513, 513, 516, 516, 519, 519, 520, 520], "R": [64, 64, 64, 64, 76, 76, 78, 78, 82, 82, 84, 84, 90, 90, 90, 90, 95, 95, 97, 97, 106, 106, 106, 106, 121, 121, 122, 122, 126, 126, 130, 130, 134, 134, 134, 134, 136, 136, 136, 136, 140, 140, 141, 141, 148, 148, 150, 150, 150, 150, 153, 153, 157, 157, 158, 158, 161, 161, 161, 161, 164, 164, 169, 169, 170, 170, 175, 175, 177, 177, 180, 180, 184, 184, 185, 185, 185, 185, 187, 187, 192, 192, 194, 194, 196, 196, 199, 199, 203, 203, 204, 204, 206, 206, 207, 207, 212, 212, 212, 212, 213, 213, 223, 223, 234, 234, 235, 235, 243, 243, 244, 244, 250, 250, 253, 253, 262, 262, 262, 262, 266, 266, 267, 267, 286, 286, 291, 291, 347, 347, 348, 348, 355, 355, 355, 355, 364, 364, 364, 364, 372, 372, 373, 373, 425, 425, 425, 425, 440, 440, 441, 441, 442, 442, 442, 442, 445, 445, 448, 448, 451, 451, 452, 452, 456, 456, 458, 458, 460, 460, 468, 468, 473, 473, 475, 475, 479, 479, 480, 480, 484, 484, 485, 485, 493, 493, 496, 496, 509, 509, 515, 515], "X": [64, 64, 64, 64, 75, 75, 79, 79, 82, 82, 84, 84, 89, 89, 90, 90, 94, 94, 98, 98, 106, 106, 107, 107, 122, 122, 123, 123, 124, 124, 130, 130, 133, 133, 134, 134, 135, 135, 138, 138, 140, 140, 141, 141, 148, 148, 149, 149, 150, 150, 154, 154, 156, 156, 158, 158, 161, 161, 162, 162, 164, 164, 169, 169, 170, 170, 175, 175, 177, 177, 182, 182, 182, 182, 185, 185, 187, 187, 188, 188, 190, 190, 193, 193, 196, 196, 199, 199, 203, 203, 204, 204, 206, 206, 209, 209, 211, 211, 212, 212, 213, 213, 224, 224, 234, 234, 235, 235, 243, 243, 245, 245, 250, 250, 253, 253, 262, 262, 263, 263, 266, 266, 268, 268, 286, 286, 291, 291, 347, 347, 348, 348, 355, 355, 355, 355, 364, 364, 364, 364, 372, 372, 373, 373, 425, 425, 425, 425, 440, 440, 441, 441, 442, 442, 442, 442, 445, 445, 448, 448, 451, 451, 452, 452, 456, 456, 458, 458, 460, 460, 468, 468, 473, 473, 475, 475, 479, 479, 480, 480, 484, 484, 485, 485, 493, 493, 496, 496, 509, 509, 515, 515], "M": [74, 74, 74, 74, 77, 77, 78, 78, 85, 85, 85, 85, 104, 104, 104, 104, 113, 113, 115, 115, 120, 120, 120, 120, 125, 125, 127, 127, 129, 129, 132, 132, 136, 136, 136, 136, 136, 136, 142, 142, 147, 147, 147, 147, 150, 150, 151, 151, 156, 156, 157, 157, 160, 160, 161, 161, 167, 167, 169, 169, 170, 170, 172, 172, 176, 176, 176, 176, 182, 182, 184, 184, 186, 186, 187, 187, 188, 188, 188, 188, 191, 191, 192, 192, 200, 200, 204, 204, 205, 205, 206, 206, 208, 208, 210, 210, 212, 212, 216, 216, 221, 221, 225, 225, 243, 243, 245, 245, 246, 246, 247, 247, 247, 247, 248, 248, 256, 256, 257, 257, 261, 261, 261, 261, 276, 276, 277, 277, 340, 340, 341, 341, 342, 342, 344, 344, 356, 356, 356, 356, 365, 365, 365, 365, 436, 436, 436, 436, 441, 441, 441, 441, 445, 445, 446, 446, 448, 448, 448, 448, 454, 454, 455, 455, 457, 457, 458, 458, 458, 458, 459, 459, 466, 466, 466, 466, 466, 466, 467, 467, 484, 484, 484, 484, 495, 495, 497, 497, 498, 498, 500, 500], "A": [74, 74, 74, 74, 78, 78, 78, 78, 85, 85, 85, 85, 104, 104, 104, 104, 114, 114, 114, 114, 120, 120, 120, 120, 127, 127, 127, 127, 129, 129, 129, 129, 135, 135, 135, 135, 140, 140, 140, 140, 147, 147, 147, 147, 151, 151, 151, 151, 157, 157, 157, 157, 161, 161, 161, 161, 166, 166, 166, 166, 172, 172, 172, 172, 177, 177, 177, 177, 183, 183, 183, 183, 186, 186, 186, 186, 188, 188, 188, 188, 191, 191, 191, 191, 202, 202, 202, 202, 205, 205, 205, 205, 209, 209, 209, 209, 214, 214, 214, 214, 223, 223, 223, 223, 244, 244, 244, 244, 246, 246, 246, 246, 248, 248, 248, 248, 257, 257, 257, 257, 261, 261, 261, 261, 276, 276, 276, 276, 340, 340, 340, 340, 343, 343, 343, 343, 356, 356, 356, 356, 365, 365, 365, 365, 436, 436, 436, 436, 441, 441, 441, 441, 445, 445, 445, 445, 448, 448, 448, 448, 454, 454, 454, 454, 457, 457, 457, 457, 458, 458, 458, 458, 466, 466, 466, 466, 467, 467, 467, 467, 484, 484, 484, 484, 495, 495, 495, 495, 499, 499, 499, 499]}, "dispersion_cm-1": {"(ζ, 0, 0)": {"ζ = 0": [0, 0, 0, 40, 40, 53, 53, 74, 74, 83, 83, 95, 96, 96, 97, 100, 100, 100, 102, 104, "…", 515, 517, 517, 518, 519, 520], "ζ = 1/4*": [34, 43, 48, 58, 60, 73, 73, 74, 85, 86, 87, 91, 93, 94, 95, "…", 503, 511, 513, 513, 516], "ζ = 1/2": [64, 64, 64, 64, 75, 75, 79, 79, 82, 82, 84, 84, 89, 89, 90, 90, 94, 94, 98, 98, 106, 106, 107, 107, 122, 122, 123, 123, 124, 124, "…", 485, 485, 493, 493, 496, 496, 509, 509, 515, 515]}, "(ζ, ζ, 0)": {"ζ = 0": [0, 0, 0, 40, 40, 53, 53, 74, 74, 83, 83, 95, 96, 96, 97, 100, 100, 100, 102, 104, "…", 515, 517, 517, 518, 519, 520], "ζ = 1/4*": [55, 61, 63, 64, 79, 81, 82, 84, 87, 88, 91, 91, 92, 95, 95, "…", 498, 501, 504, 504, 507], "ζ = 1/2": [74, 74, 75, 75, 77, 77, 78, 78, 85, 85, 85, 85, 104, 104, 104, 104, 113, 113, 115, 115, 120, 120, 120, 120, 125, 125, 127, 127, 129, 129, "…", 484, 484, 495, 495, 497, 497, 498, 498, 500, 500]}, "(0, 0, ζ)": {"ζ = 0": [0, 0, 0, 40, 40, 53, 53, 74, 74, 83, 83, 95, 96, 96, 97, 100, 100, 100, 102, 104, 104, 110, 111, "…", 515, 515, 517, 518, 519, 519, 520], "ζ = 1/4*": [12, 12, 22, 34, 34, 58, 58, 64, 71, 72, 95, 96, 96, 97, 99, "…", 517, 518, 519, 520, 520], "ζ = 1/2": [23, 23, 23, 23, 43, 43, 65, 65, 66, 66, 96, 96, 97, 97, 100, 100, 102, 102, 104, 104, 107, 107, 112, 112, 114, 114, 115, 115, 122, 122, "…", 487, 487, 513, 513, 516, 516, 519, 519, 520, 520]}}, "density_of_states": {"bin_width_cm-1": 40, "percent_of_modes": [0, 3, 10, 17, 16, 11, 8, 2, 4, 4, 4, 14, 8]}, "mean_frequency_cm-1": 260, "mean_frequency_by_element_cm-1": {"Ca": 155, "Si": 347, "P": 269}, "debye_temperature_of_the_mean_frequency_K": 498, "widest_gap_cm-1": 38, "branch_groups": [{"branches": 128, "range_cm-1": [0, 306], "kinetic_energy_percent": {"P": 47, "Ca": 37, "Si": 15}}, {"branches": 16, "range_cm-1": [340, 381], "kinetic_energy_percent": {"P": 95}}, {"branches": 48, "range_cm-1": [419, 520], "kinetic_energy_percent": {"Si": 58, "P": 42}}], "zero_point_energy_meV_per_atom": 48.3, "vibrational_free_energy_meV_per_atom": {"50 K": 48, "100 K": 46, "200 K": 33, "298 K": 12, "600 K": -94, "1000 K": -292}, "vibrational_entropy_J_per_K_mol_atoms": {"50 K": 1.7, "100 K": 6.8, "200 K": 17.0, "298 K": 25.0, "600 K": 41.1, "1000 K": 53.5}, "isochoric_heat_capacity_J_per_K_mol_atoms": {"50 K": 4.1, "100 K": 11.0, "200 K": 18.4, "298 K": 21.4, "600 K": 24.0, "1000 K": 24.6}, "isochoric_specific_heat_at_298_K_J_per_g_K": 0.659, "mean_on_site_force_constant_N_per_m": {"Ca": 64, "Si": 234, "P": 162}, "rms_displacement_along_one_axis_at_298_K_Å": {"Ca": 0.109, "Si": 0.083, "P": 0.093}, "rms_displacement_along_one_axis_at_0_K_Å": {"Ca": 0.056, "Si": 0.049, "P": 0.052}, "rms_displacement_by_axis_at_298_K_Å": {"Ca": {"c": 0.101, "perpendicular to c": 0.112}, "Si": {"c": 0.083, "perpendicular to c": 0.083}, "P": {"c": 0.088, "perpendicular to c": 0.095}}}, "ground_state": {"method": "r²SCAN", "program": "dft", "energy_above_hull_meV_per_atom": 14, "magnetic_order": "none"}, "notes_on_the_results": {"notes": ["The zone's boundary is listed only where a wave doubles the cell. The softest mode there has 47% of its kinetic energy on P, 31% on Ca and 22% on Si, and moves the atoms mostly perpendicular to c.", "The remaining notes are on the crystal's structure and ground state.", "An estimate puts this formula's other structure higher. It rests on a stored DFT result in the DFT code's r²SCAN+rVV10, shifted by a fit to the scale of the DFT code's r²SCAN. Only the shift depends on a structure that a learned potential relaxed."]}, "run_times": {"this_property": ["r²SCAN single point, 221 runs: from 59 s (64 atoms, 64 k-points) to 14 min (128 atoms, 32 k-points) on 16 vCPUs, summing to 19 h.", "r²SCAN DFPT permittivity and Born charges with their ground state (64 atoms, 18 k-points, further k-points of its own for the field's response): 11 s on one H100 GPU.", "phonopy, phonon spectrum and thermal properties from given force constants (64 atoms): 10 s on 4 vCPUs (AMD EPYC).", "phonopy, phonon density of states from given force constants (64 atoms): 3 s on 4 vCPUs (AMD EPYC).", "phonopy, phonon dispersion from given force constants (64 atoms): 3 s on 4 vCPUs (AMD EPYC).", "Together these used 298 vCPU-hours and 11 s of an H100."]}}